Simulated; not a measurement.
{"formula": "Ga11O15N", "space_group": "P1", "property": "band gap", "method": {"name": "HSE06, without phonons or spin–orbit coupling, but for the values that name the coupling", "program": "dft", "known_error": "In our tests on 31 oxides and halides of Zn, Cd, Ga, In, Ge, Sn or Sb, HSE06's gap was nearly always narrower than the measured one, by 0.55 eV on average."}, "notes": ["Whether the gap is direct is left open, since the calculated cell is nearly 2 copies of a smaller one, whose bands it folds together."], "structure": {"cell": {"a": 5.799, "b": 5.888, "c": 8.178, "alpha": 89.82, "beta": 88.3, "gamma": 89.79}, "sites": [["Ga", "1a", 0, 0, 0], ["Ga", "1a", 0.0031, 0.5124, 0.0097], ["Ga", "1a", 0.2235, 0.2604, 0.265], ["Ga", "1a", 0.4579, 0.5108, 0.529], ["Ga", "1a", 0.4584, 0.9978, 0.528], ["Ga", "1a", 0.4789, 0.7591, 0.1445], ["Ga", "1a", 0.5001, 0.2485, 0.8815], ["Ga", "1a", 0.7308, 0.7517, 0.7646], ["Ga", "1a", 0.7352, 0.2613, 0.2641], ["Ga", "1a", 0.9576, 0.2548, 0.6477], ["Ga", "1a", 0.9806, 0.742, 0.3791], ["O", "1a", 0.22, 0.7603, 0.023], ["O", "1a", 0.2286, 0.248, 0.0151], ["O", "1a", 0.2348, 0.254, 0.5135], ["O", "1a", 0.2463, 0.7554, 0.4998], ["O", "1a", 0.4787, 0.0293, 0.2746], ["O", "1a", 0.4796, 0.4885, 0.2732], ["O", "1a", 0.4963, 0.9926, 0.7555], ["O", "1a", 0.4981, 0.5083, 0.7571], ["O", "1a", 0.7013, 0.2523, 0.5065], ["O", "1a", 0.7093, 0.753, 0.5185], ["O", "1a", 0.7468, 0.7575, 0.0095], ["O", "1a", 0.7498, 0.2424, 0.0222], ["O", "1a", 0.9631, 0.5088, 0.7776], ["O", "1a", 0.9632, 0.9948, 0.7703], ["O", "1a", 0.9795, 0.0164, 0.2553], ["N", "1a", 0.9797, 0.4801, 0.2496]], "relaxed_in": "r²SCAN", "starting_structure": "a calculated one from the Materials Project"}, "values": {"band_gap_eV": 3.49, "gap_type": null, "least_direct_gap_eV": null, "band_gap_with_spin_orbit_eV": 3.49}, "ground_state": {"method": "r²SCAN", "program": "dft", "energy_above_hull_meV_per_atom": 43, "band_gap_eV": 2.48, "magnetic_order": "none"}, "notes_on_the_results": {"notes": ["Spin–orbit coupling doesn't change the gap in r²SCAN on this structure, and so is taken not to change HSE06's."]}, "run_times": {"this_property": ["HSE06 single point (27 atoms, 32 k-points): 35 s on 16 vCPUs (AMD EPYC).", "r²SCAN+SOC single point with band energies (27 atoms, 36 k-points, with a search for the band edges over many further k-points): 1.8 min on 16 vCPUs (AMD EPYC).", "Together these used 38 vCPU-minutes.", "Of these, the runs added for a study of the band edges with spin–orbit coupling (methods run: r²SCAN+SOC) used 29 vCPU-minutes.", "A calculation may also rest on runs that weren't added for it."]}}